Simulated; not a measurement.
{"title": "HCl breaking the Ge–Ge chain bond of (*Ge)(*GeH)₂Ge(CH₃), on Ge(110), with one H on each top Ge atom", "sort": "cleavage of a chain bond", "process": "chemical etching, by neutral molecules or atoms in a vacuum, with no ions, light or solvent", "equation": "(*Ge)(*GeH)₂Ge(CH₃) + HCl(g) → (*Ge)(*GeH)GeCl(CH₃) + *GeH₂", "notation": "A star marks an atom that is bound to the rest of the solid, a dot a dangling bond, and (g) one molecule or atom in the gas.", "surface": "Ge(110), with one H on each top Ge atom. On the reacting Ge atom, CH₃ took the place of H.", "molecules": ["HCl, hydrogen chloride"], "series": [{"series": "A molecule breaks one of a surface atom's bonds (the proton's relay: none; the surface: Ge(110), with one H on each top Ge atom; the site: 1; the bond: to *GeH (a chain bond); the atom's end groups: (CH₃); the atom's bonds to the solid: 3)", "what_changes": "the etchant", "here": "HCl"}, {"series": "A molecule breaks one of a surface atom's bonds (the etchant: HCl; the proton's relay: none; the surface: Ge(110), with one H on each top Ge atom; the site: 1; the bond: to *GeH (a chain bond); the atom's bonds to the solid: 3)", "what_changes": "the atom's end groups", "here": "(CH₃)"}, {"series": "A molecule breaks one of a surface atom's bonds (the etchant: HCl; the proton's relay: none; the atom's end groups: (CH₃); the atom's bonds to the solid: 3; the kind of bond: one to the solid)", "what_changes": "the surface and its site", "here": "Ge(110), with one H on each top Ge atom; site 1; (*Ge)(*GeH)₂Ge(CH₃); bond to *GeH (a chain bond)"}], "method": {"slab": "The slab was cut from the bulk crystal, with 5 atomic layers and an H-capped back. The lowest layer and its H are held. For this record DFT relaxed all but the 24 held atoms of the slab's 87 (Ge₆₀CH₂₆), in a periodic cell of 12.00 by 11.31 Å at 90° (1.36 nm²) that is 27.5 Å high. The cell's sides and the held atoms' places were set beforehand, with our DFT code, another plane-wave PAW code.", "dft": "Plane-wave PAW DFT in VASP 6.6.1, with a cutoff of 500 eV, a 2×2 mesh of k-points shifted from Γ by 0.5 and 0.5 of a step, Gaussian smearing of 0.01 eV and a dipole correction. Each gas is one molecule in a box, at the same cutoff. The PAW datasets are VASP's C_GW_new, Cl_h, Ge_GW, Ge_d and H_GW, whose projectors are applied in real space on slabs. Of an element's two, the one with the d shell as valence is for its atoms in the bonds that the search named, those that leave, those bound to N, O or F before the step, and a gas's. Structures were converged on r²SCAN+rVV10's own forces, to 0.045 eV/Å unless a doubt says otherwise, by our optimiser, in which a learned potential only chooses the next point. Each energy is then a single point from a fresh start, with its total moment held at a whole number. Where a closed shell on a slab had orbitals that polarise easily, or a narrow gap, a start with opposed moments was tried too, and a triplet if that won, if the gap was narrow or, in r²SCAN+rVV10, if one atom had filled and empty levels close together. A molecule with a small gap was tried at other total moments. Other methods began from r²SCAN+rVV10's moments, and on a slab kept an open shell's total. The lowest state is given, and that search can miss a lower one. The values in HSE06-D3(BJ), rev-vdW-DF2 and RPBE are such single points on r²SCAN+rVV10's structures, and not those methods' own minima or saddles. RPBE has no dispersion term, so can put a state that dispersion binds, as it does a large adsorbed molecule, far too high. Short launches in RPBE start each run, seed its spins, and print the charges of r²SCAN+rVV10's orbitals, which they then hold still. Their energies and forces, of which VASP can warn, aren't used. HSE06's exact exchange is on VASP's coarser grid (PRECFOCK = Fast), which by an estimate puts about 1% of such cases off by 0.02 to 0.05 eV, or over 10% of a small value.", "search": "Paths were searched with the potential PET-MAD (PET-MAD-S 1.6, learned from r²SCAN without spin), with D3(BJ) added. From 2 choices of reacting atoms it relaxed 115 poses with the bonds half made, tried to climb from 11 of them to saddles, and drove the bonds from 26 other starts, and found 9 paths, repeats included. 2 of the lowest paths were then tried in DFT. The record gives one that runs downhill from the gas if there is one, and otherwise the lowest, preferring those without side reactions. Each saddle has a negative curvature in DFT, and was followed down on both sides. A lower path, or another reaction altogether, may exist. Any barrier between the gas and the path's start wasn't searched for in DFT. Beside those counts, a second search from 26 new starts, with another learned potential, offered DFT no further path. The lowest product was also sought by a second search, from new starts.", "clusters": "A value “on a cluster” is the slab's in HSE06-D3(BJ), plus the named method's less HSE06-D3(BJ)'s on CH17ClGe6, which is cut from each structure around the reacting atoms, with H on its 10 cut bonds. A gas is its own cluster. Those runs are PySCF's, all-electron and scalar-relativistic (X2C), with density fitting and no counterpoise correction. The functionals are in x2c-TZVPPall with added diffuse functions, and the VV10 and rVV10 terms are evaluated on densities that were converged without them. Whatever the cluster leaves out, such as most of a molecule's binding by dispersion, stays the hybrid's. As a test of the cut, the change from r²SCAN+rVV10 to HSE06-D3(BJ) in the barrier differs by 0.01 eV between cluster and slab, or 1% of that value. In six steps of deposition, ωB97M-V's values on a cluster lay a mean 0.07 eV (6%) from its values on the whole slab in our DFT code, mostly binding more, and 0.19 eV (25%) for one adsorption.", "zero_point_terms": "They are harmonic, from the vibrations of 15 atoms at and around the reacting bonds, with all the others held. DFT's are from central differences of 0.03 Å, which soften the turning of an X–H, so that a free H₂'s or HF's reads up to about 200i cm⁻¹. "}, "known_errors": ["Where 17 saddles from the same search were set against experiments, mostly for small molecules on silicon and metals, r²SCAN+rVV10's energy from the gas was off by 0.38 eV on average (70% of their mean size), and too low in 16. Against seven measured activation energies of eliminations from silanes, halodisilanes and germanes in the gas, r²SCAN+rVV10 with zero-point terms was off by 0.18 eV on average (8%), and missed our mark on the changes between like reactions (0.28 eV off, or about 100% of their mean size). On those molecules ωB97M-V (7%) and CCSD(T) (5%) met our marks. The highest step of one atom's removal didn't predict the measured activation energies of eight whole etches of Si and SiO₂, and missed our mark. Three of those, all by halogens or their atoms, had a stage for which no path to a stable product was found, and the other five were off by 0.8 eV on average (about 80%). These checks, and any counts of repeated searches, are from calculations in our DFT code, another code. The quickest 26 of 28 steps that were searched afresh in both codes had the same sort of outcome, though in one a search found only a part of the path. Their r²SCAN+rVV10 barriers and other energies differed by a mean 0.018 eV (under 2%), and by at most 0.05 eV but for two reaction energies (0.13 and 0.28 eV), whose searches probably found different products. The other 2 weren't compared.", "In a random 44 steps with a whole barrier, a harder search from another seed moved that by a mean 0.04 eV (3%), and lowered no highest saddle by over 0.05 eV, but in two it found only a barrier 0.3 or 0.5 eV (5 or 48%) higher. Of eight with a partial or stray path, it lowered one by 1.05 eV (75% of those barriers' mean). Of 11 with no barrier, it gave a saddle in one. ", "Energies are electronic ones, extrapolated to no smearing, with no zero-point, thermal or entropy terms and no spin–orbit coupling. They hold for this slab and coverage, and the slab's size wasn't varied for this case."], "doubts": ["Some of these results are doubtful; see the notes after them."], "reacting_bonds": {"mechanism_searched": "The reacting Ge atom gains Cl, and the Ge atom from which it parts gains H.", "site_and_mechanism": "directly", "bonds_to_form": ["Ge49–Cl88", "Ge55–H89"], "bonds_to_break": ["Cl88–H89", "Ge49–Ge55"]}, "outcome": "One saddle was found on the path.", "values": [{"quantity": "barrier", "definition": "The energy of the saddle less that of the path's start.", "eV": {"r²SCAN+rVV10": 1.79, "HSE06-D3(BJ)": 1.91, "rev-vdW-DF2": 1.7, "RPBE": 1.96, "ωB97M-V on a cluster": 1.93}, "agreement": "The slab's 3 methods with dispersion span 0.21 eV, or 12% of r²SCAN+rVV10's value.", "zero_point_term_to_add_eV": {"r²SCAN+rVV10": -0.04}}, {"quantity": "saddle's energy from the gas", "definition": "The energy of the saddle less that of the reactants apart. It's negative where the saddle lies below the gas's level.", "eV": {"r²SCAN+rVV10": 1.64, "HSE06-D3(BJ)": 1.74, "rev-vdW-DF2": 1.55, "RPBE": 2.03, "ωB97M-V on a cluster": 1.8}, "agreement": "The slab's 3 methods with dispersion agree on the sign, and span 0.19 eV, or 12% of r²SCAN+rVV10's value. RPBE, without dispersion, has the same sign as r²SCAN+rVV10.", "zero_point_term_to_add_eV": {"r²SCAN+rVV10": -0.02}}, {"quantity": "reverse barrier", "definition": "The energy of the saddle less that of the path's end.", "eV": {"r²SCAN+rVV10": 0.34, "HSE06-D3(BJ)": 0.33, "rev-vdW-DF2": 0.36, "RPBE": 0.37, "ωB97M-V on a cluster": 0.26}, "agreement": "The slab's 3 methods with dispersion span 0.03 eV, or 9% of r²SCAN+rVV10's value.", "zero_point_term_to_add_eV": {"r²SCAN+rVV10": -0.06}}, {"quantity": "largest rise", "definition": "Each method's own largest rise from one state to a later one, between the reactants and the products, among the states that it calculated. In r²SCAN+rVV10 it's from the path's start to the saddle.", "eV": {"r²SCAN+rVV10": 1.79, "HSE06-D3(BJ)": 1.91, "rev-vdW-DF2": 1.7, "RPBE": 2.03, "ωB97M-V on a cluster": 1.93}, "agreement": "The slab's 3 methods with dispersion span 0.21 eV, or 12% of r²SCAN+rVV10's value.", "zero_point_term_to_add_eV": {"r²SCAN+rVV10": -0.04}}, {"quantity": "adsorption energy", "definition": "The energy of the path's start less that of the reactants apart. It's negative where the gas binds, before it reacts. Only places near the reacting sites were searched.", "eV": {"r²SCAN+rVV10": -0.16, "HSE06-D3(BJ)": -0.17, "rev-vdW-DF2": -0.16, "RPBE": 0.07, "ωB97M-V on a cluster": -0.13}, "agreement": "The slab's 3 methods with dispersion agree on the sign, and span 0.01 eV, or 6% of r²SCAN+rVV10's value. RPBE, without dispersion, has the opposite sign to r²SCAN+rVV10.", "zero_point_term_to_add_eV": {"r²SCAN+rVV10": 0.02}}, {"quantity": "reaction energy", "definition": "The energy of the path's end less that of the reactants apart. It's negative where the step releases energy. The product is the minimum in which this path ends, and may not be the lowest.", "eV": {"r²SCAN+rVV10": 1.29, "HSE06-D3(BJ)": 1.41, "rev-vdW-DF2": 1.18, "RPBE": 1.65, "ωB97M-V on a cluster": 1.54}, "agreement": "The slab's 3 methods with dispersion agree on the sign, and span 0.23 eV, or 18% of r²SCAN+rVV10's value. RPBE, without dispersion, has the same sign as r²SCAN+rVV10.", "zero_point_term_to_add_eV": {"r²SCAN+rVV10": 0.04}}, {"quantity": "reaction energy to the lowest product found", "definition": "The same equation's energy, to the lowest product of a separate search over sites and conformers, which a learned potential proposed and DFT relaxed. No path to that product was calculated. This case's series take this value. Its route or site: directly. In it Ge49 is bonded to C84, Cl88, Ge57 and Ge45; Ge55 is bonded to H89, H78, Ge38 and Ge53; Cl88 is bonded to Ge49; H89 is bonded to Ge55.", "eV": {"r²SCAN+rVV10": 0.95, "HSE06-D3(BJ)": 0.98, "rev-vdW-DF2": 0.97, "RPBE": 1.61}, "agreement": "The slab's 3 methods with dispersion agree on the sign, and span 0.03 eV, or 3% of r²SCAN+rVV10's value. RPBE, without dispersion, has the same sign as r²SCAN+rVV10."}], "rate_constants": {"about": "log₁₀ of rates in s⁻¹ over one saddle at one site, by harmonic transition-state theory. Each takes its method's energies, and r²SCAN+rVV10's quantum vibrations of the atoms that the zero-point terms cover, with those under 50 cm⁻¹ raised to that. The spread is that of the methods with dispersion. It isn't the whole error, since tunnelling, other paths, anharmonic motion and the other atoms' entropy are left out. None is given where a barrier is too low for the theory, or from a molecule that the method binds by under 3kT. They haven't been checked against measurements, and aren't rates of growth or etching.", "tables": [{"of": "From the gas over the saddle. It's for a free site and an ideal gas at 1 Torr, and holds while adsorbed molecules mostly desorb again. None is given where they would mostly fill the site.", "rates": [{"celsius": 25, "log10_per_second": {"r²SCAN+rVV10": -24.1, "HSE06-D3(BJ)": -25.8, "rev-vdW-DF2": -22.5, "RPBE": -30.6, "ωB97M-V on a cluster": -26.9}, "spread_in_decades": 4.4}, {"celsius": 250, "log10_per_second": {"r²SCAN+rVV10": -12.2, "HSE06-D3(BJ)": -13.2, "rev-vdW-DF2": -11.3, "RPBE": -15.9, "ωB97M-V on a cluster": -13.8}, "spread_in_decades": 2.5}, {"celsius": 600, "log10_per_second": {"r²SCAN+rVV10": -5.7, "HSE06-D3(BJ)": -6.3, "rev-vdW-DF2": -5.2, "RPBE": -8.0, "ωB97M-V on a cluster": -6.7}, "spread_in_decades": 1.5}]}, {"of": "From the path's start over the saddle. The molecule can desorb instead, so this doesn't rank gases by how readily they react.", "rates": [{"celsius": 25, "log10_per_second": {"r²SCAN+rVV10": -17.4, "HSE06-D3(BJ)": -19.5, "rev-vdW-DF2": -15.9, "RPBE": null, "ωB97M-V on a cluster": -19.8}, "spread_in_decades": 3.9}, {"celsius": 250, "log10_per_second": {"r²SCAN+rVV10": -4.7, "HSE06-D3(BJ)": -5.9, "rev-vdW-DF2": -3.8, "RPBE": null, "ωB97M-V on a cluster": null}}]}, {"of": "Backwards from the path's end over the saddle.", "rates": [{"celsius": 25, "log10_per_second": {"r²SCAN+rVV10": 8.3, "HSE06-D3(BJ)": 8.6, "rev-vdW-DF2": 8.0, "RPBE": 7.8, "ωB97M-V on a cluster": 9.7}, "spread_in_decades": 1.7}, {"celsius": 250, "log10_per_second": {"r²SCAN+rVV10": 10.7, "HSE06-D3(BJ)": 10.8, "rev-vdW-DF2": 10.5, "RPBE": 10.4, "ωB97M-V on a cluster": 11.5}, "spread_in_decades": 1.0}, {"celsius": 600, "log10_per_second": {"r²SCAN+rVV10": 11.9, "HSE06-D3(BJ)": 12.0, "rev-vdW-DF2": 11.8, "RPBE": 11.8, "ωB97M-V on a cluster": null}}]}]}, "states": {"about": "All of these are r²SCAN+rVV10's, unless a key names another method. An atom's number is its place in the cell, and a bonded neighbour is any atom within about 1.3 times the sum of the covalent radii, which at a saddle can be a mere contact. Energies count from the surface before the step, with any arriving gas far away. An imaginary wavenumber is from DFT's curvature along a direction that the optimiser's model gave, so its size is roughly a lower limit. Stiff vibrations are the harmonic ones above 1300 cm⁻¹, of the atoms around the reacting bonds alone. A slab's gap and edges are those of the whole thin slab at its k-points, surface states and underside included, so they aren't the material's own. Those points omit Γ, so they can overstate even the slab's gap, and serve only to compare states. Where a molecule has no bound empty level, its LUMO is a state of its box. The dipole is the whole cell's, and is positive where its positive end is on top. Bader's charges are left out where their basins were doubtful, and on a slab with covalent bonds between like atoms, where their signs can mislead. Hirshfeld's are on another scale, and are usually several times smaller. ", "in_order": [{"state": "the surface before the step", "is": "a minimum", "lengths_Å": {"Ge49–Ge55": 2.43}, "stiff_vibrations_per_cm": [1435, 1437, 2033, 2036, 2058, 3026, 3121, 3130], "bonded_neighbours_Å": {"Ge49": "C84 1.97, Ge55 2.43, Ge57 2.43, Ge45 2.45", "Ge55": "H78 1.54, Ge49 2.43, Ge38 2.43, Ge53 2.44"}, "hirshfeld_charges_e": {"Ge49": 0.11, "Ge55": 0.05}, "gap_eV": {"r²SCAN+rVV10": 2.12, "HSE06-D3(BJ)": 2.47}, "band_edges_from_the_vacuum_eV": {"r²SCAN+rVV10": {"highest_filled": -4.87, "lowest_empty": -2.74}, "HSE06-D3(BJ)": {"highest_filled": -5.03, "lowest_empty": -2.56}}, "dipole_e_Å": 0.07}, {"state": "the arriving gas", "is": "a molecule of HCl", "lengths_Å": {"Cl88–H89": 1.28}, "stiff_vibrations_per_cm": [2979], "bonded_neighbours_Å": {"Cl88": "H89 1.28", "H89": "Cl88 1.28"}, "hirshfeld_charges_e": {"Cl88": -0.11, "H89": 0.11}, "homo_lumo_gap_eV": {"r²SCAN+rVV10": 7.79, "HSE06-D3(BJ)": 8.3}}, {"state": "the path's start", "is": "a minimum", "energy_eV": -0.16, "lengths_Å": {"Ge49–Cl88": 4.16, "Ge55–H89": 2.97, "Cl88–H89": 1.29, "Ge49–Ge55": 2.44}, "bonded_neighbours_Å": {"Ge49": "C84 1.98, Ge57 2.44, Ge55 2.44, Ge45 2.45", "Ge55": "H78 1.56, Ge38 2.43, Ge53 2.44, Ge49 2.44", "Cl88": "H89 1.29", "H89": "Cl88 1.29"}, "hirshfeld_charges_e": {"Ge49": 0.11, "Ge55": 0.05, "Cl88": -0.09, "H89": 0.08}, "gap_eV": {"r²SCAN+rVV10": 2.12, "HSE06-D3(BJ)": 2.47}, "dipole_e_Å": -0.13}, {"state": "the saddle", "is": "a saddle", "energy_eV": 1.64, "lengths_Å": {"Ge49–Cl88": 3.19, "Ge55–H89": 1.66, "Cl88–H89": 2.23, "Ge49–Ge55": 3.09}, "angles_deg": {"H89–Cl88–Ge49": 30, "Ge55–Ge49–Cl88": 64, "Cl88–H89–Ge55": 118, "Ge49–Ge55–H89": 24}, "imaginary_wavenumber_per_cm": 235, "bonded_neighbours_Å": {"Ge49": "H89 1.70, C84 1.95, Ge57 2.42, Ge45 2.51", "Ge55": "H78 1.53, H89 1.66, Ge53 2.41, Ge38 2.42", "Cl88": "none", "H89": "Ge55 1.66, Ge49 1.70"}, "hirshfeld_charges_e": {"Ge49": 0.23, "Ge55": 0.15, "Cl88": -0.4, "H89": -0.06}, "gap_eV": {"r²SCAN+rVV10": 1.7, "HSE06-D3(BJ)": 2.12}, "dipole_e_Å": -0.66}, {"state": "the path's end", "is": "a minimum", "energy_eV": 1.29, "lengths_Å": {"Ge49–Cl88": 2.31, "Ge55–H89": 1.62, "Cl88–H89": 2.82, "Ge49–Ge55": 3.25}, "bonded_neighbours_Å": {"Ge49": "H89 1.70, C84 1.95, Cl88 2.31, Ge57 2.41, Ge45 2.84", "Ge55": "H78 1.53, H89 1.62, Ge53 2.40, Ge38 2.41", "Cl88": "Ge49 2.31", "H89": "Ge55 1.62, Ge49 1.70"}, "hirshfeld_charges_e": {"Ge49": 0.27, "Ge55": 0.15, "Cl88": -0.23, "H89": -0.08}, "gap_eV": {"r²SCAN+rVV10": 1.47, "HSE06-D3(BJ)": 1.84}, "dipole_e_Å": -0.23, "other_bonds_since_the_reactants": "Ge49–H89 formed"}]}, "structures": {"about": "Positions in Å of the reacting groups and the atoms that hold them, with the vacuum along +z. The minima and saddles are r²SCAN+rVV10's. The slab is periodic in its plane, so two bonded atoms may be printed a cell apart.", "the path's start": "Ge38 4.00 4.25 13.21; Ge45 6.00 0.01 13.27; Ge49 6.00 1.42 15.28; Ge53 2.00 1.43 15.21; Ge55 4.01 2.82 15.17; Ge57 7.99 2.82 15.21; H78 3.95 3.76 16.41; C84 5.96 0.34 16.93; Cl88 5.85 3.62 18.81; H89 5.09 3.74 17.77", "the saddle": "Ge38 4.00 4.29 13.16; Ge45 5.98 0.05 13.32; Ge49 6.25 1.38 15.42; Ge53 1.98 1.35 15.18; Ge55 3.67 3.06 15.21; Ge57 8.14 2.89 15.27; H78 3.36 4.02 16.36; C84 6.01 0.28 17.02; Cl88 5.87 3.61 17.67; H89 5.15 2.61 15.82", "the path's end": "Ge38 3.98 4.31 13.13; Ge45 6.04 0.18 13.51; Ge49 6.35 1.56 15.98; Ge53 1.91 1.38 15.18; Ge55 3.59 3.09 15.18; Ge57 8.21 2.93 15.26; H78 3.57 3.97 16.42; C84 6.15 -0.08 17.01; Cl88 5.90 2.87 17.83; H89 4.91 2.16 15.29"}, "notes_on_the_results": {"doubts": ["Another proposed path, which might be lower, came to nothing in DFT. It reacted in another way first."]}, "run_times": ["relaxations with the learned potential PET-MAD and D3(BJ) (87 atoms): 46 s on 8 vCPUs (AMD EPYC).", "search for the step's paths with the learned potential PET-MAD and D3(BJ) (89 atoms): 3,405 s on 16 vCPUs (AMD EPYC).", "starts for a second search with the learned potential PET-MAD and D3(BJ) (89 atoms): 271 s on 8 vCPUs (AMD EPYC).", "searches for saddles and their ends with a learned potential, and not DFT (89 atoms): 90 s on one shared H100.", "search for the lowest product with the learned potential PET-MAD and D3(BJ) (89 atoms): 337 s on 16 vCPUs (AMD EPYC).", "first guesses at the step's saddles with the learned potential PET-MAD and D3(BJ) (89 atoms): 268 s on 16 vCPUs (AMD EPYC).", "relaxations with a learned potential, and not DFT (89 atoms): 39 s on one shared H100.", "checks of the proposed structures with the learned potential PET-MAD and D3(BJ) (89 atoms): 22 s on 8 vCPUs (Intel Xeon).", "single points of a molecule or a capped cluster in HSE06-D3(BJ), ωB97M-V, r²SCAN+rVV10, in a triple-zeta basis, in PySCF, 4 runs (23 to 25 atoms): 137 to 199 s each on 16 vCPUs (AMD EPYC).", "single points of a molecule or a capped cluster in HSE06-D3(BJ), ωB97M-V, r²SCAN+rVV10, in a triple-zeta basis, in PySCF (2 atoms): 6 s on 8 vCPUs (AMD EPYC)."]}